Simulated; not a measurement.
{"formula": "NbON", "space_group": "P2_1/c", "property": "point defect", "of": {"defect": "O vacancy"}, "method": {"name": "DD-RSH-CAM supercell at one k-point, with the atoms held where r²SCAN left them after a search in PBEsol, and corrected for its size", "program": "VASP 6.6.1, with our DFT code for the band gap and the permittivities, and pydefect 0.10.1 for the correction", "known_error": "Seven anion vacancies' levels were 0.2 eV from measured ones on average."}, "notes": ["Charges from +2 to 0 were calculated, in a supercell of 96 atoms whose images lie 10.4 Å apart. There, at one mean-value k-point, away from Γ, VASP relaxed five defect structures with PBEsol, and then, with r²SCAN, the best at each charge that the defect held. A relaxation stops, often at its first step in the second functional, once it is predicted to gain under 4 meV more in the first or 8 meV in the second, and that gain is counted. One that runs out of steps may have up to 50 meV left. The size correction (after Kumagai and Oba) uses a static permittivity of 22 to 40 by axis.", "VASP then ran DD-RSH-CAM on three of the defect's structures and on the perfect cell, with the atoms held. Those are the states that were stable in r²SCAN or might become so, and the hybrid hasn't tested any other charge. The valence-band top is the perfect cell's highest level, moved by r²SCAN's step from its k-point to the true top, and the gap of 2.8 eV is DD-RSH-CAM's by our DFT code. DD-RSH-CAM's share of exact exchange falls from 100% at short range to 11% at long range, which is the inverse of the crystal's electronic permittivity, and is half way between at 0.3 Å. Where a band edge is made of d levels whose shell isn't full, DD-RSH-CAM's gap can be far too wide: by 1 to 3 eV in the monoxides from MnO to NiO (Liu et al., 2020, J. Phys.: Condens. Matter 32, 015502). In our tests it is 0.7 eV too wide in TiO₂, whose shell is empty, and in LiCoO₂, whose cobalt has no moment, it is 6.5 eV where HSE06 gives 4.2.", "The remaining notes are on the crystal's structure and ground state.", "The gap in r²SCAN is typically 20 to 30% too narrow, by our tests."], "caution": "Some of these results are doubtful; see the notes after them.", "values": {"host_band_gap_eV": 2.82, "stable_charges": [2, 1, 0], "further_charges_may_be_stable": true, "transition_levels": [{"charges": "+2/+1", "above_valence_band_eV": 2.16, "below_conduction_band_eV": 0.66}, {"charges": "+1/0", "above_valence_band_eV": 2.43, "below_conduction_band_eV": 0.4}]}, "structure": {"cell": {"a": 4.982, "b": 5.04, "c": 5.197, "beta": 99.72}, "sites": [["Nb", "4e", 0.2074, 0.0483, 0.2804], ["O", "4e", 0.4394, 0.1782, 0.6503], ["N", "4e", 0.0547, 0.7451, 0.5253]], "relaxed_in": "r²SCAN", "starting_structure": "a measured one from the Crystallography Open Database"}, "ground_state": {"method": "r²SCAN", "program": "our DFT code", "energy_above_hull_meV_per_atom": 0, "magnetic_order": "none"}, "notes_on_the_results": {"notes": ["As the Fermi level rises through the gap, the defect's charge goes from +2 to +1, then 0. (+2/+1) lies 2.16 eV above the valence-band top and 0.66 eV below the conduction-band bottom. (+1/0) lies 2.43 eV above the valence-band top and 0.40 eV below the conduction-band bottom. No negative state was found to be stable in the gap.", "Counting from the valence-band top, the study from r²SCAN's energies, in HSE06's gap of 2.8 eV, has (+2/+1) at 2.05 eV; (+1/0) at 2.33 eV. That puts (+2/+1) 0.71 eV and (+1/0) 0.43 eV below HSE06's conduction-band bottom.", "At a charge of +2, its 3 nearest Nb (at first 1.99 to 2.17 Å away) move about 0.15 Å outwards. At a charge of +1, with one unpaired electron and 69% of the atoms' spin on three Nb, its 3 nearest Nb (at first 1.99 to 2.17 Å away) move about 0.1 Å outwards. At a charge of 0, its 3 nearest Nb (at first 1.99 to 2.17 Å away) move about 0.05 Å outwards.", "No run was made at a negative charge, since the search stops where PBEsol shows no level of the defect's own for more electrons, so such a state isn't ruled out."]}, "run_times": {"this_property": ["Our DFT code, r²SCAN DFPT permittivity and Born charges with their ground state (12 atoms, 120 k-points, further k-points of its own for the field's response): 11 s on 16 vCPUs (AMD EPYC).", "Our DFT code, RPA@r²SCAN dielectric matrix at one q-point with its ground state (12 atoms, 4 k-points, 1,154 empty bands, 150 eV screening cutoff): 14 s on 16 vCPUs (AMD EPYC).", "Our DFT code, DD-RSH-CAM single point (12 atoms, 80 k-points): 46 s on 16 vCPUs (AMD EPYC).", "Our DFT code, DD-RSH-CAM's screened stand-in single point with band energies (12 atoms, 80 k-points, bands at 5 k-points): 89 s on 16 vCPUs (AMD EPYC).", "Our DFT code, r²SCAN single point (12 atoms, 80 k-points): 10 s on 4 vCPUs (Intel Xeon Platinum 8488C).", "Our DFT code, HSE06 single point with band energies (12 atoms, 80 k-points, bands at 5 k-points): 65 s on 16 vCPUs (AMD EPYC).", "Our DFT code, r²SCAN single point with band energies (12 atoms, 160 k-points, bands at 4 k-points): 11 s on 4 vCPUs (AMD EPYC).", "Our DFT code, r²SCAN DFPT Γ-point phonons, permittivity and Born charges with their ground state (12 atoms, 120 k-points, further k-points of its own for the field's response): 26 s on 16 vCPUs (AMD EPYC).", "pydefect, finite-size charge corrections, 9 runs: 2 to 3 s each on 4 vCPUs, summing to 19 s.", "Its runs, timed or not, include those on the perfect crystal, and the semilocal search for the defect's structures."]}}